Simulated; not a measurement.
{"film": "amorphous SnO₂", "guest": "Cd", "charge": "+2", "method": "Plane-wave PAW DFT in our DFT code, at Γ, in fixed periodic cells with one added atom of the guest. Many starts were proposed by a learned potential, and r²SCAN found every structure here, with a cutoff of 330 eV, coarse grids and a held total spin. Energies are single points at those structures, with a free spin and the program's search for lower electronic states, in r²SCAN, r²SCAN+rVV10 and PBEsol at 570 eV, and in HSE06 and DD-PBE0 at 510 eV. (The cutoffs are smooth, and the program's warnings quote their upper ends, 10% higher.) Another method may prefer another site, spin or path than r²SCAN's. DD-PBE0 is PBE0 with 1/ε∞ of exact exchange, here 0.23. A full shell with a wide gap was tested for a magnetic state only in r²SCAN. There is no spin–orbit coupling, and no thermal or zero-point term. A cell's highest filled and lowest empty Kohn–Sham levels are given where they lie at the guest, shifted for its images, which can put them outside the gap.", "cells": "The film is modelled by 6 periodic cells, with no surface, which were chosen from 8 for a low energy and a wide gap. First the learned potential PET-MAD-S 1.6 quenched them from the melt at a median rate of about 60 K/ps, with springs to keep hot anions from pairing. r²SCAN, in an earlier build of our DFT code, then aged each by keeping whichever of over 100 local disturbances lowered it, and r²SCAN+rVV10 relaxed it to zero stress. This record uses 2 of them.", "check_against_measurements": "This film and charge haven't been checked. In the method's main check, which it missed, singly charged ions' barriers in SiO₂ and As₂Se₃ were about a quarter too low. Six looser comparisons were from 56% too low to 31% too high, and four disputed or doubtful measurements were missed by factors of 2 to 9.", "known_errors": "Cells' barriers scatter by a median 21% of their mean. A missed chain leaves a barrier too high, and a missed site too low. Searched twice as hard from another seed, 11 barriers under 2.8 eV moved by a mean of 7% (37% at worst). Higher ones are usually too high: 11 moved by a mean of 12% (39% at worst), mostly downwards. The RPA, at r²SCAN's structures, differed from 113 full shells' barriers by a mean of 4%, and VASP's r²SCAN from 14 barriers by 1%. In cells four times as large, 9 barriers at charge +1 moved by a mean of 1.4%, and 3 other saddles weren't found again. Real films have rarer and deeper traps, and other defects, than a few small cells do.", "film_alone": {"atoms_in_a_cell": {"O": 70, "Sn": 35}, "density_g_per_cm3": 6.86, "r²SCAN_permittivity_at_Γ_as_a_median_of_three_cells": {"static": 14.66, "optical": 4.26}, "gap_at_Γ_eV": {"r²SCAN": 1.22, "r²SCAN+rVV10": 1.19, "PBEsol": 0.62, "HSE06": 2.26, "DD-PBE0": 2.8}}, "definitions": "A cell's barrier is the highest top on the lowest chain of hops found that takes the guest from its lowest site to a site at least 10 Å away, and counts from the lowest site. The search, in r²SCAN, pulled the guest from the low sites in many directions, ran elastic bands between some of them, converged the saddles that mattered, and relaxed to both sides of each. The other methods were run only at the first site and r²SCAN's one or two highest tops, so they can miss their own highest. It's that atom's own barrier, with no field and no other defect. The charge is the whole cell's, and the barrier has no correction for its images. The film's strain energy is that of its atoms as they stand, with the guest taken away, over the untouched film. Its lasting change compares the last site with the first, each emptied and relaxed. Two of the film's atoms count as bonded up to 0.33 Å over their covalent radii's sum, unless both are Si, Ge, B or P and they share two or more N, O or C neighbours. A bond is listed as broken or made only if their distance also changes by over 0.5 Å, and a metal's contacts with metals, Si or Ge aren't listed.", "this_charge's_mean_energy_over_the_stablest_at_mid-gap_eV": {"r²SCAN": 0.0, "HSE06": 0.0}, "mean_barrier_eV": {"r²SCAN": 3.27, "r²SCAN+rVV10": 3.25, "PBEsol": 2.98, "HSE06": 3.3, "DD-PBE0": 3.29}, "methods_spread_percent_of_r²SCAN's": 10, "methods_agree_on_the_cells'_order": true, "rates": {"about": "log₁₀ of the rate a second of such a move, from each method's mean barrier, with an assumed prefactor of 10¹³ a second, no field, and the film and the charge unchanged. An error of 0.2 eV is 1.5 powers of ten at 400 °C.", "100 °C": {"r²SCAN": -31.2, "r²SCAN+rVV10": -30.9, "PBEsol": -27.2, "HSE06": -31.6, "DD-PBE0": -31.4, "r²SCAN's_slowest_and_fastest_cells": [-36.3, -26.0]}, "400 °C": {"r²SCAN": -11.5, "r²SCAN+rVV10": -11.3, "PBEsol": -9.3, "HSE06": -11.7, "DD-PBE0": -11.6, "r²SCAN's_slowest_and_fastest_cells": [-14.3, -8.6]}}, "by_cell": {"cell 1": {"search": "17 paths that a learned potential proposed, 474 pulls and 10 bands met 172 sites and 77 converged saddles, in 18,104 force calls, of which the last 4,812 gained little or nothing. It had gone on from a lower site that was found after it first ended.", "barrier_eV": {"r²SCAN": 2.89, "r²SCAN+rVV10": 2.9, "PBEsol": 2.74, "HSE06": 2.77, "DD-PBE0": 2.78}, "r²SCAN": {"lowest_site": {"film's_bonds_changed": {"broken": {"Sn–O": 3}, "made": {"Sn–O": 4}}, "neighbours_Å": "O 2.12, O 2.18, O 2.29, O 2.34, O 2.44, O 2.66", "guest's_Bader_charge_e": 1.35, "cell's_moment_μB": 0, "film's_strain_energy_eV": 2.48, "atoms_within_3.6_Å_of_the_guest_xyz": "O 0.45 1.67 -1.22; O -0.70 -1.93 -0.73; O -1.80 1.19 0.75; O 0.62 1.04 2.00; O 1.83 -1.21 1.07; O -0.39 -1.71 2.00; Sn 0.47 -3.05 0.54; O -1.39 -0.12 -2.92; Sn 1.22 -0.86 3.00; Sn -0.77 1.85 -2.76; Sn -1.22 1.30 2.92; Sn 3.22 -1.17 -0.38; O 1.87 -2.84 -0.91; O 2.57 -0.80 -2.30"}, "highest_top": {"distance_from_the_lowest_site_Å": 4.0, "film's_bonds_changed_since_then": {"broken": {"Sn–O": 3}, "made": {"Sn–O": 3}}, "neighbours_Å": "O 2.10, O 2.16, O 2.19, O 2.53, O 2.63, O 2.67", "guest's_Bader_charge_e": 1.25, "cell's_moment_μB": 0, "film's_strain_energy_eV": 3.94, "atoms_within_3.6_Å_of_the_guest_xyz": "O -0.29 1.34 1.59; O -0.79 -1.63 -1.17; O 0.90 0.68 -1.89; O -2.45 0.57 -0.29; O 2.32 0.52 1.12; O 2.07 -1.53 -0.72; Sn -2.18 0.63 1.67; O -0.49 -0.94 2.67; Sn 2.74 0.55 -0.97; Sn -0.66 -0.23 -2.89; Sn 1.12 0.40 2.79; O -0.72 2.85 -0.92; Sn 0.81 -2.95 -1.43"}, "hops": [{"top_eV": 2.89, "neighbours_at_the_top_Å": "O 2.10, O 2.16, O 2.19, O 2.53, O 2.63, O 2.67", "next_site_eV": 1.5, "neighbours_there_Å": "O 2.08, O 2.13, O 2.27, O 2.39, O 2.51, O 2.53", "guest_moves_Å": 5.7, "film's_largest_move_Å": 0.6, "lesser_sites_passed": 4}, {"top_eV": 2.73, "neighbours_at_the_top_Å": "O 2.03, O 2.10, O 2.24, O 2.28, O 2.52", "next_site_eV": 0.9, "neighbours_there_Å": "O 2.16, O 2.18, O 2.23, O 2.27, O 2.37, O 2.66", "guest_moves_Å": 3.6, "film's_largest_move_Å": 2.0, "lesser_sites_passed": 1}, {"top_eV": 1.76, "top_is": "the highest point of a pull or a band, as no saddle converged", "neighbours_at_the_top_Å": "O 2.09, O 2.13, O 2.21, O 2.30, O 2.44", "next_site_eV": 0.6, "neighbours_there_Å": "O 2.15, O 2.17, O 2.18, O 2.19, O 2.46", "guest_moves_Å": 0.6, "film's_largest_move_Å": 0.6}, {"top_eV": 0.96, "neighbours_at_the_top_Å": "O 2.13, O 2.17, O 2.19, O 2.25, O 2.61", "next_site_eV": 0.71, "neighbours_there_Å": "O 2.14, O 2.20, O 2.21, O 2.41, O 2.55, O 2.60, O 2.60", "guest_moves_Å": 0.7, "film's_largest_move_Å": 1.0}, {"top_eV": 1.83, "neighbours_at_the_top_Å": "O 2.02, O 2.12, O 2.16, O 2.68", "next_site_eV": 0.25, "neighbours_there_Å": "O 2.09, O 2.22, O 2.23, O 2.34, O 2.42, O 2.52", "guest_moves_Å": 3.8, "film's_largest_move_Å": 0.5}], "film's_bonds_changed_at_the_end": {"broken": {"Sn–O": 4}, "made": {"Sn–O": 3}}, "lasting_change_in_the_film_eV": -1.01}}, "cell 2": {"search": "19 paths that a learned potential proposed, 1163 pulls and 43 bands met 357 sites and 129 converged saddles, in 45,309 force calls, of which the last 6,347 gained little or nothing. It had gone on from a lower site that was found after it first ended.", "barrier_eV": {"r²SCAN": 3.65, "r²SCAN+rVV10": 3.6, "PBEsol": 3.22, "HSE06": 3.83, "DD-PBE0": 3.8}, "r²SCAN": {"lowest_site": {"film's_bonds_changed": {"broken": {"Sn–O": 25}, "made": {"Sn–O": 26}}, "neighbours_Å": "O 2.10, O 2.14, O 2.17, O 2.32", "guest's_Bader_charge_e": 1.37, "cell's_moment_μB": 0, "film's_strain_energy_eV": 1.47, "atoms_within_3.6_Å_of_the_guest_xyz": "O -0.02 2.06 0.43; O 1.64 -1.16 0.74; O -1.54 -1.03 1.14; O 0.05 0.39 -2.28; O 2.51 0.52 -1.09; O -0.69 -2.26 -2.29; O 1.93 -2.22 -1.75; O -2.27 2.38 -0.98; O -0.59 -3.46 0.16; Sn 1.78 1.56 -2.63; Sn 3.28 -1.30 -0.49; Sn -2.53 -2.50 0.22; Sn 0.78 -1.26 -3.26; Sn 1.80 -1.66 2.62"}, "highest_top": {"distance_from_the_lowest_site_Å": 5.5, "film's_bonds_changed_since_then": {"broken": {"Sn–O": 2}, "made": {"Sn–O": 2}}, "neighbours_Å": "O 2.16, O 2.27, O 2.31, O 2.38, O 2.39, O 2.53", "guest's_Bader_charge_e": 1.34, "cell's_moment_μB": 0, "film's_strain_energy_eV": 3.77, "atoms_within_3.6_Å_of_the_guest_xyz": "O 1.04 1.03 -1.59; O 0.65 1.93 1.00; O -1.59 -0.53 1.59; O 1.44 -0.58 1.81; O -0.20 -1.30 -2.00; O -2.34 -0.02 -0.97; O -0.66 -2.60 0.47; O -1.49 2.37 -0.54; Sn 1.70 -0.67 -2.42; Sn -2.51 -1.72 0.15; O 1.90 -2.13 -1.08; Sn 0.07 -2.10 2.44; Sn 1.13 1.10 2.87; Sn -0.32 2.38 -2.25; Sn 0.03 -3.34 -1.29"}, "hops": [{"top_eV": 3.24, "neighbours_at_the_top_Å": "O 2.02, O 2.11, O 2.16, O 2.53", "next_site_eV": 2.26, "neighbours_there_Å": "O 2.13, O 2.18, O 2.31, O 2.35, O 2.40", "guest_moves_Å": 4.1, "film's_largest_move_Å": 1.8, "lesser_sites_passed": 5}, {"top_eV": 3.04, "neighbours_at_the_top_Å": "O 2.15, O 2.27, O 2.38, O 2.40, O 2.49, O 2.55", "next_site_eV": 2.49, "neighbours_there_Å": "O 2.22, O 2.25, O 2.37, O 2.43, O 2.44, O 2.48, O 2.54", "guest_moves_Å": 1.6, "film's_largest_move_Å": 1.5}, {"top_eV": 3.65, "neighbours_at_the_top_Å": "O 2.16, O 2.27, O 2.31, O 2.38, O 2.39, O 2.53", "next_site_eV": 2.29, "neighbours_there_Å": "O 2.11, O 2.11, O 2.28, O 2.29, O 2.61, O 2.61", "guest_moves_Å": 3.1, "film's_largest_move_Å": 2.2, "lesser_sites_passed": 2}, {"top_eV": 3.44, "neighbours_at_the_top_Å": "O 2.09, O 2.10, O 2.23, O 2.37, O 2.54, O 2.65", "next_site_eV": 0.83, "neighbours_there_Å": "O 2.14, O 2.16, O 2.19, O 2.25, O 2.54", "guest_moves_Å": 0.3, "film's_largest_move_Å": 1.4, "lesser_sites_passed": 2}, {"top_eV": 1.75, "neighbours_at_the_top_Å": "O 2.13, O 2.19, O 2.19, O 2.21, O 2.60", "next_site_eV": 0.76, "neighbours_there_Å": "O 2.13, O 2.18, O 2.18, O 2.19, O 2.57", "guest_moves_Å": 0.0, "film's_largest_move_Å": 1.7, "lesser_sites_passed": 1}, {"top_eV": 3.42, "top_is": "the highest point of a pull or a band, as no saddle converged", "neighbours_at_the_top_Å": "O 2.20, O 2.23, O 2.24, O 2.26, O 2.46, O 2.65, O 2.67", "next_site_eV": 3.26, "neighbours_there_Å": "O 2.17, O 2.17, O 2.24, O 2.31, O 2.61, O 2.66", "guest_moves_Å": 4.2, "film's_largest_move_Å": 0.4}], "film's_bonds_changed_at_the_end": {"broken": {"Sn–O": 12}, "made": {"Sn–O": 9}}, "lasting_change_in_the_film_eV": 0.38}}}, "doubts": ["Some of these results are doubtful; see the notes after them."], "notes_on_the_results": {"doubts": ["In the single step over the highest top in cell 2, one of the film's atoms moves 2.1 Å, and the guest only 0.1 Å. That may be what frees the guest, or a lower chain may avoid it."]}, "run_times": ["further relaxations at one charge, in r²SCAN at the searches' cutoff, in our DFT code, 2 runs (106 atoms): 52 to 53 s each on one H100.", "a stretch of the search for hops, in r²SCAN at the searches' cutoff, in our DFT code, 10 runs (106 atoms): 286 to 1,377 s each on one H100.", "searches for saddles and their ends with a learned potential, and not DFT, 8 runs (106 atoms): 309 to 674 s each on one shared H100.", "saddles from proposed paths, in r²SCAN at the searches' cutoff, in our DFT code, 4 runs (106 atoms): 113 to 289 s each on one H100.", "bands that could complete a lower chain, in r²SCAN at the searches' cutoff, in our DFT code, 4 runs (106 atoms): 30 to 36 s each on one H100.", "relaxations of the film with the guest taken out, in r²SCAN at the searches' cutoff, in our DFT code, 4 runs (105 atoms): 139 to 369 s each on 4 vCPUs (AMD EPYC 9755).", "single points in r²SCAN, with the search for lower states, in our DFT code, 10 runs (105 to 106 atoms): 44 to 398 s each on 8 vCPUs (AMD EPYC 9755).", "single points in r²SCAN, then r²SCAN+rVV10, then PBEsol, with the search for lower states, in our DFT code, 5 runs (106 atoms): 155 to 201 s each on 8 vCPUs (AMD EPYC 9755).", "single points in HSE06, then DD-PBE0, with the search for lower states, in our DFT code, 5 runs (106 atoms): 27 to 40 s each on one H100."]}